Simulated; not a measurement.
{"formula": "CsRbCdCl4", "space_group": "I4mm", "property": "Bader charges", "method": {"name": "r²SCAN+rVV10, with Bader's analysis of the density", "program": "our DFT code", "known_error": "In our tests on over 100 crystals, our DFT code's and VASP's mean charges of an element differed by 0.01 e in the median, and by about 0.3 e at most, in perchlorates, where our DFT code's match a calculation with all the electrons."}, "notes": ["A Bader charge is not an oxidation state: in a salt it's usually smaller, and in an alloy it also counts how the atoms share the space.", "Our own script averages the atoms' charges, and gives any maximum of the density on a bond between two like atoms of a non-metal or metalloid to those atoms.", "The remaining notes are on the crystal's structure and ground state.", "The gap of a halide in r²SCAN+rVV10 is typically 25 to 35% too narrow, by our tests."], "structure": {"cell": {"a": 5.2, "c": 16.507}, "sites": [["Cs", "2a", 0, 0, 0], ["Rb", "2a", 0, 0, 0.2811], ["Cd", "2a", 0, 0, 0.6405], ["Cl", "2a", 0, 0, 0.4825], ["Cl", "2a", 0, 0, 0.798], ["Cl", "4b", 0, 0.5, 0.1452]], "relaxed_in": "r²SCAN+rVV10", "starting_structure": "a calculated one from the Alexandria database"}, "values": {"mean_charges_e": {"Cs": 0.87, "Rb": 0.88, "Cd": 1.22, "Cl": -0.74}, "mean_basin_volumes_Å3": {"Cs": 37.7, "Rb": 29.6, "Cd": 15.2, "Cl": 33.0}}, "ground_state": {"method": "r²SCAN+rVV10", "program": "our DFT code", "energy_above_hull_meV_per_atom": 14, "magnetic_order": "none"}, "notes_on_the_results": {"notes": ["The basins leave out 4% of the cell, where the density is under 0.001 electrons per bohr³."]}, "run_times": {"this_property": ["Our DFT code, r²SCAN+rVV10 single point with Bader charges (7 atoms, 200 k-points): 26 s on 4 vCPUs (Intel Xeon)."]}}